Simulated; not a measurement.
{"formula": "Pt5Ge2", "space_group": "C2/c", "property": "optical response and colour of a metal", "method": {"name": "r²SCAN", "program": "dft", "known_error": "In our tests on 21 metals, its reflectance near 633 nm missed the measured one by 4 percentage points in the median, but by 19 to 28 in copper, TiN and AuAl₂, and in an earlier test by 38 in VN."}, "notes": ["The spectrum is that of independent particles, without local fields or spin–orbit coupling. The free electrons' damping isn't calculated, but taken as 0.1 eV. The transitions between bands are smeared by 0.1 eV, and their lifetimes, which would smooth peaks and dips, are left out.", "A reflectance is a flat surface's at normal incidence, and the colour is that of its mirror reflection in daylight. They and ε are means over polarisations. The film is free-standing and has that mean ε, and the sunlight is AM1.5G. The sphere is far smaller than the wavelength, and a value for a range is a mean over photon energy.", "The lowest plasmon is taken as the first energy at which ε₁ rises through zero with an ε₂ under 2, or under 5 if that zero is sharp. The strongest peak of energy loss can lie far higher. Over 8 eV ε₁ often grazes zero, so the plasmon can be many eV wide, and another zero could have counted. Its energy hasn't been tested against measurement."], "values": {"unscreened_plasma_energy_of_free_electrons_eV": 3.3, "least_unscreened_plasma_energy_over_polarisations_eV": 2.84, "polarisation_of_plasmon_and_onset": "in the direction in which the crystal conducts best", "lowest_plasmon_eV": 20.51, "interband_onset_eV": null, "reflectance_percent": {"450 nm": 53, "550 nm": 57, "633 nm": 61, "650 nm": 61}, "permittivity_at_633_nm": {"ε1": -4.7, "ε2": 25}, "interband_ε2": {"0.5 eV": 79, "0.75 eV": 49, "1 eV": 40, "1.25 eV": 40, "1.5 eV": 37, "2 eV": 24, "3 eV": 15, "5 eV": 8.9}, "plasmonic_quality_−ε1/ε2_at_633_nm": 0.19, "colour_CIELAB": {"L*": 80, "a*": 1, "b*": 4, "C*": 4}, "sunlight_absorbed_by_an_opaque_piece_percent": 39, "daylight_through_a_10_nm_film_percent": 21, "width_of_hyperbolic_range_eV": 0.0, "absorption_of_a_small_sphere_in_water_um2_per_um3": {"400 to 700 nm": 14, "700 to 1350 nm": 3.8}, "mean_interband_ε2_from_800_to_2500_nm": 46}, "structure": {"cell": {"a": 10.867, "b": 5.615, "c": 7.484, "beta": 96.33}, "sites": [["Pt", "4e", 0, 0.0927, 0.25], ["Pt", "8f", 0.1216, 0.2545, 0.9572], ["Pt", "8f", 0.1337, 0.2319, 0.5784], ["Ge", "8f", 0.1657, 0.401, 0.2681]], "relaxed_in": "r²SCAN", "starting_structure": "a calculated one from the Open Quantum Materials Database"}, "ground_state": {"method": "r²SCAN", "program": "dft", "energy_above_hull_meV_per_atom": 3, "magnetic_order": "none"}, "notes_on_the_results": {"notes": ["The DFT code found the electrons' ground state again for the spectrum, with its own PAW datasets, at the structure that an earlier build had relaxed. The spectrum's ε₁ includes, at each photon energy, the part from the empty bands above those that are summed, and from the atoms' cores where their datasets allow that.", "The free electrons' plasma energy is 3.30 eV (3.9 nearly perpendicular to the ab plane, 3.1 along b and 2.8 at 3° from a). The plasmon is given for light polarised in the direction in which the crystal conducts best. That polarisation's ε₁ first rises through zero at 1.00 eV, but with an ε₂ of 37 that is too damped to count as a plasmon. The lowest zero that is sharp, or has little loss, is the plasmon at 20.51 eV.", "For light polarised in the direction in which the crystal conducts best, the ε₂ of the transitions between bands is already over 1 at 0.3 eV, the lowest energy that is looked at, so no onset is given. A clear window, in which it stays under 1 just above the plasmon, is looked for only where the plasmon lies under 5 eV.", "At 633 nm, depending on the polarisation, the reflectance runs from 58 to 63%, a contrast of 5 points.", "The absorption of a small sphere of it in water has no strong, clear peak between 0.5 and 5 eV, but rises to 54 μm² per μm³ by 5 eV. The sphere's plasmon needs ε₁ near −3.5 and a small ε₂.", "From 4.49 eV to 5.64 eV, ε₁ is negative for one polarisation and positive for another, and that is the widest of several such stretches. But to count as hyperbolic it has to be larger in size than ε₂ in both, and no such range is 0.05 eV wide. Within that stretch it comes nearest at 5.28 eV, where ε is −1.6 + 10i at 23° from c and 0.79 + 8.5i along b.", "ε₁ only grazes zero at the plasmon of 20.51 eV, so a small change in ε₁ would remove that crossing. From 19.43 eV, where it turns negative, up to the plasmon, it stays within 0.04 of zero. At energies just above the plasmon it stays under 0.05, and it turns negative again at 21.83 eV. Its widest positive stretch after that is from 21.92 eV to the spectrum's end, at 24.00 eV."]}, "run_times": {"this_property": ["r²SCAN single point with independent-particle optics (14 atoms, 288 k-points, 119 empty bands, k·p interpolation between 144 of the k-points): 2.7 min on 16 vCPUs (Intel Xeon)."]}}